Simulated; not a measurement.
{"formula": "Sc4GaSbO", "space_group": "Cmcm", "property": "electric field gradients and quadrupole couplings", "method": {"name": "r²SCAN", "program": "dft", "known_error": "In our tests on 74 crystals, none a known magnet or with a U, 83 quadrupole couplings lay typically 10% from the measured ones, but small ones can be far off, and in four salts with nearly degenerate d orbitals Fe's Mössbauer splittings were mostly 1.6 to 3 times too large."}, "notes": ["The gradients are for atoms at rest. Vzz is the tensor's principal value of largest size. A coupling is the size of eQVzz/h, for the isotope's tabulated quadrupole moment Q (Stone, IAEA, INDC(NDS)-0833, 2021). A site's number counts its element's sites in the structure's order.", "Spin–orbit coupling is left out, which can move the gradients at and beside Sb. In our tests it moved some heavy elements' by next to nothing, and Bi's in Bi₂Se₃ by over half.", "The gradients are those of the magnetic state, whose order, uneven filling of the orbitals or slight distortion can give a site a gradient or an asymmetry that the structure's symmetry forbids. Where it makes a site's atoms differ, the largest is given. An NQR line leaves out the hyperfine field of that order, which would split it."], "caution": "Some of these results are doubtful; see the notes after them.", "values": {"sites": {"Sc1": {"Vzz_1e21_V_per_m2": 0.94, "asymmetry": 0.08, "isotope": "45Sc", "quadrupole_coupling_size_MHz": 4.98, "highest_NQR_line_MHz": 1.07}, "Sc2": {"Vzz_1e21_V_per_m2": 1.23, "asymmetry": 0.1, "isotope": "45Sc", "quadrupole_coupling_size_MHz": 6.57, "highest_NQR_line_MHz": 1.41}, "Sc3": {"Vzz_1e21_V_per_m2": -4.33, "asymmetry": 0.77, "isotope": "45Sc", "quadrupole_coupling_size_MHz": 23.0, "highest_NQR_line_MHz": 4.62}, "Ga": {"Vzz_1e21_V_per_m2": -2.6, "asymmetry": 0.1, "isotope": "69Ga", "quadrupole_coupling_size_MHz": 10.7, "highest_NQR_line_MHz": 5.38}, "Sb": {"Vzz_1e21_V_per_m2": -3.4, "asymmetry": 0.12, "Vzz_axis": "along b (towards a neighbouring Sc)", "isotope": "121Sb", "quadrupole_coupling_size_MHz": 44.7, "highest_NQR_line_MHz": 13.4}, "O": {"Vzz_1e21_V_per_m2": 3.52, "asymmetry": 0.01, "isotope": "17O", "quadrupole_coupling_size_MHz": 2.18, "highest_NQR_line_MHz": 0.653}}}, "structure": {"cell": {"a": 5.971, "b": 15.127, "c": 5.979}, "sites": [["Sc", "4c", 0, 0.0741, 0.25], ["Sc", "4c", 0, 0.4133, 0.25], ["Sc", "8d", 0.25, 0.25, 0], ["Ga", "4c", 0, 0.886, 0.25], ["Sb", "4c", 0, 0.6066, 0.25], ["O", "4c", 0, 0.2533, 0.25]], "relaxed_in": "r²SCAN", "starting_structure": "a calculated one from the Alexandria database"}, "ground_state": {"method": "r²SCAN", "program": "dft", "energy_above_hull_meV_per_atom": 81, "magnetic_order": "ferromagnetic"}, "notes_on_the_results": {"notes": ["By Löwdin's projections, Sb's p orbital along the axis of Vzz holds 1.37 electrons, and the two across it 1.34 each on average. These counts move charge from anions to cations, so they compare only between sites with like neighbours, and to about 0.03 electron. In our tests an imbalance of under 0.2 electron followed the gradient poorly.", "At Sc1, Sc2, Sc3, Ga and O, a coarser mesh of k-points may change the gradient by up to a quarter, or by 0.04 × 10²¹ V/m² where it is small.", "The remaining notes are on the crystal's structure and ground state.", "DFT often gives a metal weak moments that the real one lacks, so this one's may not be real."]}, "run_times": {"this_property": ["r²SCAN single point with electric field gradients, 2 runs (14 atoms, spin-polarised): 40 s (420 k-points) and 80 s (864 k-points) on 16 vCPUs (Intel Xeon).", "r²SCAN single point (14 atoms, 480 k-points, spin-polarised): 57 s on 16 vCPUs (Intel Xeon).", "Together these used 47 vCPU-minutes."]}}